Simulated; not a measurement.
{"step": "H2O2* → OOH* + H*", "covered_by": "CH2CHCHCH2*, 2 in the cell, or 1.8 a nm²", "face": "Mo(110)", "about": "Part of a network of reactions for the thermal atomic layer deposition of Mo on itself. The slab was cut from the crystal at rev-vdW-DF2's lattice (a = 3.149 Å), and is 6.7 Å thick, with its lowest 50% of atoms held. In rev-vdW-DF2's tests of this slab with Cl, CO and an adatom, a finer k-mesh than the energies' moved an energy of adsorption by up to 0.03 eV (1.5%), a wider cell (where the site was the same) by 0.02 eV (0.8%), and more held layers by 0.02 eV (0.9%), where the percentages are of those energies' mean size. ", "method": "Plane-wave PAW DFT in our DFT code. rev-vdW-DF2 made the structures and vibrations, from starts that learned potentials proposed, and r²SCAN+rVV10, optB88-vdW and RPBE are single points on those structures. optB88-vdW is close kin to rev-vdW-DF2, so their agreement shows little. RPBE has no dispersion, so it binds large fragments too weakly, to the slab and to each other. A star marks what is adsorbed. Energies are electronic, with no zero-point energy unless they say so. PET-MAD ran with D3 dispersion. The slab is Mo64, with its lowest 32 atoms held, in a cell of 1.12 nm² by 22.5 Å, with a dipole correction. Its k-mesh is 2×2 shifted for structures and 3×3 for energies, which are extrapolated from a Gaussian smearing of 0.2 eV. Each energy had a search for lower electronic states. rev-vdW-DF2's also tested for a magnet, and the other methods have spin only where it found one. In a bond or a structure the slab's atoms are marked (s) and the layer's (l), and z is from the slab's highest atom under the layer alone. Atoms count as bonded within 1.22 times the sum of their covalent radii plus 0.1 Å, and hollows of different stacking aren't told apart. Wavenumbers are with the slab held still, so by the reduced mass the stretch of a bond to one of its atoms is too low, by up to about half where that atom is much the lighter. The layer is held still too, so the stretch of a heavy atom's bond to one of its light atoms can be several times too low. The layer's copies are spectators, and whatever the equation names is added to them. Every structure has that same count, which stay whole on the slab but are arranged anew, and its energy is taken against the layer alone, as its own search arranged it, which needn't be the lowest way. What is added can squeeze the spectators into the rest of a small cell, which can cost more than on a wide face at this coverage. Only a metal atom that is added, bare or in a complex, may bond to spectators, and not if one of its ligands is their like. Any other bond to one counts as another species, and so as another step. Whether such a layer would form, or last at a process's temperature, isn't tested here. Each reactant and product is at its lowest found, in a cell of its own with the whole layer.", "the_layer_alone_in_rev-vdW-DF2": {"copies_by_their_bonds": {"C to 2 Mo (×4); H to 1 Mo": 1, "C to 1 Mo; C to 2 Mo (×2); C to 3 Mo; H to 1 Mo (×2)": 1}}, "search": "The learned potential PET-MAD began 18 scans and 40 guesses with the bonds half made, tried tops in 112 further arrangements of the spectators, and refined the lowest. DFT tried 4 of its lowest paths, and a lower one may exist. Moves between sites, of the spectators too, are taken to be faster than the step.", "known_errors": ["Against 15 barriers of small molecules on Ru, Rh, Ir and NiAl, derived from measurements (three are those of functionals that match molecular beams, one of them RPBE), the mean absolute error was 0.41 eV (46% of the mean size) in rev-vdW-DF2, 0.50 (55%) in r²SCAN+rVV10, 0.35 (39%) in optB88-vdW and 0.16 (18%) in RPBE. On average rev-vdW-DF2 put the 7 from the gas 0.56 eV (77%) too low, the 5 splittings on the surface 0.29 eV (31%) too low and the 3 recombinations 0.28 eV (22%) too high. In rev-vdW-DF2, 29 differences between them of over 0.2 eV (0.87 on average) were 58% off, and 86% had the right sign. So rev-vdW-DF2 missed our pass mark (0.2 eV and 25%, with differences under 50% off and 85% right in sign). RPBE met it. Trends between faces are barely tested. No measured case had a halogen, a precursor or a large ligand, or was on Mo or a silicide.", "That check is of clean faces. Among spectators only two values were checked, water's binding among O on Ru and CO's barrier to burning among O on Rh (with 0.44 of a layer, against the measured 0.5), and the mean absolute error was 0.18 eV (20% of the mean size) in rev-vdW-DF2, 0.33 (37%) in r²SCAN+rVV10, 0.18 (21%) in optB88-vdW and 0.27 (30%) in RPBE. These are too few for a pass.", "A lower arrangement may exist. A fragment that is no step's reactant has seldom had such a start.", "Of 161 random states and tops on covered faces, a search twice as long from another seed found one lower by over 0.1 eV for 29 (18%), by 1.12 eV at most, and only a higher one for 25. It found one for 1 of the 2 that had none.", "In 14 random cases with no spin in the narrower cells, VASP's r²SCAN+rVV10 gave the saddles' heights over their two ends within 0.008 eV of this program's on average (1.0% of their mean size), and 0.04 eV at worst."], "outcome": "On the lowest proposed path DFT couldn't converge this step's saddle, so the barrier is only an estimate, which may be too high or too low. The top is no stationary point: DFT relaxed it with its reacting coordinates held where PET-MAD's path was highest, and with springs on any other bond within the adsorbate that was about to part. ", "in_rev-vdW-DF2": {"apart": {"H*": "H to 3 Mo"}, "at_the_top": {"bonds_to_the_slab_Å": {"O1–Mo(s)": [2.13], "H2–Mo(s)": [2.14]}, "own_bonds_Å": {"O1–O3": 1.51, "O3–H4": 0.99}, "bader_charge_e": -0.63, "bader_charges_e": {"O1": -0.58, "H2": 0.05, "O3": -0.59, "H4": 0.5}, "work_function_eV": {"the_layer_alone": 3.87, "with_it": 4.29}, "wavenumbers_cm-1": "1239i 20 91 137 193 329 354 489 714 1054 1265 3352", "to_the_nearest_spectators_Å": ["O1–H(l) 2.28", "H2–C(l) 2.35"], "structure_Å": "O1 0.00 0.00 2.03; H2 -0.54 -1.03 1.38; O3 -0.80 0.85 2.98; H4 -1.25 1.43 2.32; Mo(s) -0.12 0.51 -0.04; H(l) 1.85 -1.27 2.46; C(l) -2.39 -2.24 2.16"}}, "notes": ["H2O2* has no energy on this layer, as no state was found in which both stay whole, with no bond between them that would count as another species.", "OOH* has no energy on this layer, as no state was found in which both stay whole, with no bond between them that would count as another species.", "The clean face's top is no saddle."], "run_times": ["a search for a fragment's layers with the learned potential PET-MAD (114 atoms): 840 s on 16 vCPUs (AMD EPYC).", "anneals by molecular dynamics, and relaxations with a learned potential, and not DFT (84 atoms): 120 s on one shared H100.", "relaxations with a learned potential, and not DFT (84 atoms): 2 s on one shared H100.", "rev-vdW-DF2 relaxation of a slab in our DFT code, 4 runs (84 atoms): 75 to 103 s each on 16 vCPUs (AMD EPYC).", "rev-vdW-DF2 single point on a slab in our DFT code, with a search for lower electronic states, 4 runs (84 to 88 atoms): 33 to 390 s each on 16 vCPUs (AMD EPYC).", "a search for a fragment's poses with the learned potential PET-MAD (68 atoms): 184 s on 16 vCPUs (AMD EPYC).", "a search for a step's saddles with the learned potential PET-MAD, 2 runs (68 to 88 atoms): 1,837 to 2,794 s each on 16 vCPUs (AMD EPYC, Intel Xeon).", "a search for a fragment's poses among spectators with the learned potential PET-MAD (88 atoms): 635 s on 16 vCPUs (Intel Xeon).", "rev-vdW-DF2 search for a saddle and its ends in our DFT code, with the learned potential PET-MAD choosing the steps (88 atoms): 6,489 s on 16 vCPUs (Intel Xeon).", "r²SCAN+rVV10 single point on a slab in our DFT code, with a search for lower electronic states, 2 runs (84 to 88 atoms): 206 to 270 s each on 16 vCPUs (AMD EPYC, Intel Xeon).", "optB88-vdW single point on a slab in our DFT code, with a search for lower electronic states, 2 runs (84 to 88 atoms): 70 to 73 s each on 16 vCPUs (AMD EPYC, Intel Xeon).", "RPBE single point on a slab in our DFT code, with a search for lower electronic states, 2 runs (84 to 88 atoms): 57 to 60 s each on 16 vCPUs (AMD EPYC, Intel Xeon).", "rev-vdW-DF2 force constants of an adsorbate by finite differences in our DFT code (88 atoms): 734 s on 16 vCPUs (Intel Xeon)."]}